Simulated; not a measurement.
{"reaction": "[ReO₃(OH)(H₂O)] + C₂H₅NO₂ ⇌ [ReO₃(C₂H₄NO₂)(H₂O)] + H₂O", "what": "Exchange of hydroxide, oxide or water for C₂H₅NO₂, to give Re(VII) with 1 × glycinate, at a net charge of 0", "ligand": {"name": "glycinate", "as_a_neutral_molecule": "C₂H₅NO₂", "SMILES_without_its_movable_protons,_and_with_its_donors_numbered": "[NH2:1]CC([O-:2])=[O:3]"}, "about": "An equilibrium in water at 25 °C and infinite dilution, of the sort that decides what wet etches, cleans and polishes dissolve and keep in solution. A complex here has one central atom, and is given in its lowest form found, with whatever number of bound waters that has. Ions and ligands are crossed to fill series, so many of these species would really precipitate, polymerise or react further, or form too slowly to be seen, and none of that is considered.", "series": ["Exchange of hydroxide, oxide or water for C₂H₅NO₂, to give M(VII) with 1 × glycinate, at a net charge of 0", "Exchange of hydroxide, oxide or water for L, with a charge of 0, to give Re(VII) with 1 × L, at a net charge of 0", "Exchange of hydroxide, oxide or water for C₂H₅NO₂, to give Re(VII) with n × glycinate, at a net charge of 0", "Exchange of hydroxide, oxide or water for C₂H₅NO₂, to give Re(VII) with 1 × glycinate, at a net charge of q"], "method": {"solvent": "There are two models of the water, both inside a continuum. The fuller one gives each solute 12 explicit outer waters, beyond any that are bound to its centre. The other has no outer waters. The continuum has no hydrogen bonds, and hydrates small or highly charged ions too weakly, so without outer waters a reaction that neutralises charge is often too favourable by many powers of ten.", "structures": "The learned potential OrbMol-v2, with a cheap continuum and corrections from DFT, searched the number of bound waters, the donors, the protons' places, the shape and the conformation. The lowest forms were then relaxed in B3LYP-D4 by PySCF, in C-PCM water with SMD's radii, with def2-SVP on H to F, def2-TZVP on heavier atoms (less the main groups' f functions), and diffuse functions on N, chalcogens and halogens. They were ranked by their free energy in ωB97M-V, the main method, less 8 kJ/mol for each bound water, which is our estimate of its gain from outer waters. The lowest was given outer waters, as were any close second and any likely form with one or two more bound waters, which may last only among outer ones. The lowest of those was then taken, by that method and the potential's vibrations, or by DFT's own where those were in doubt. It's used in every method. The model with no outer waters uses the form from which that cluster was begun, which needn't be its own lowest. Except under its clusters, a species is described below as it is with no outer waters.", "outer_waters": "The learned potential searched about 250 arrangements of the outer waters on that form, and B3LYP-D4 relaxed the whole of the likeliest cluster in which the solute keeps its protons and ligands. Its vibrations are from one-sided differences of DFT's forces, less the potential's estimate of their anharmonic error. A solute X has the chemical potential of X(H₂O)₁₂, less that of (H₂O)₁₂ at a twelfth of the liquid's concentration. One minimum so stands for the liquid's many arrangements. Bound waters may come off as it relaxes, which leaves more than 12 outer ones, and those further ones are subtracted at water's own chemical potential. The solute's conformation isn't searched again among the waters, so it may keep an inner hydrogen bond that they would really open. A free ligand, or an ion with only water's ligands, usually has the mean of two or three independent searches. Any CCSD(T) value with outer waters is ωB97M-V's, plus what CCSD(T) changes in the reaction without them, in which each proton is for this counted as H₃O⁺ less H₂O. There is none if a species has another form among the waters.", "free_energies": "All methods share the terms for nuclear motion: a rigid rotor with B3LYP-D4's unscaled harmonic vibrations, from differences of its forces, with Grimme's free-rotor entropy for modes under about 100 cm⁻¹. Small imaginary wavenumbers, which waters' nearly free turns often give, count as real. The terms include the spin's multiplicity and the symmetry number, which for a complex and its clusters is that of its donors on the nearest ideal polyhedron, halved if it's chiral and its ligand isn't. A linear complex has the whole molecule's, if that is larger. Other forms, conformers and orbital degeneracy aren't counted. Solutes are at 1 mol/L, and water is the pure liquid.", "stand_ins": "So it searched again, with a closed-shell element standing in for the centre, for the outer waters of [ReO₃(OH)(H₂O)], and for the outer waters of [ReO₃(C₂H₄NO₂)(H₂O)]. DFT relaxed both results with the real element, and the second was taken if it was clearly lower or a new form.", "energies": "Final energies are single points by PySCF, in the def2-TZVPD basis with density fitting, in SMD's continuum of water at 25 °C, with SMD18's radii for Br and I and at least 2 Å for each metal. Elements past Kr have def2's scalar-relativistic core potentials, and there is no other relativity, no spin–orbit coupling and no counterpoise correction. The second continuum is C-PCM, with 1.2 times the van der Waals radii (1.32 Å for H, and at least 2.4 Å for metals) and no surface tensions. The values in a vacuum are on the same structures. There most ions with two or more negative charges don't bind their last electrons, which only the basis holds in. CCSD(T) is a composite estimate of its basis limit in a vacuum, with ωB97M-V's solvation energy added: Hartree–Fock in quadruple zeta, MP2's correlation extrapolated from triple and quadruple zeta (both by PySCF), and Psi4's DLPNO-CCSD(T) less its local MP2 in triple zeta, with its normal cut-offs, but for a tight one on pairs and looser ones on triples. The bases are jun-cc-pV(n+d)Z for H, B to F and Al to Cl, cc-pwCVnZ for the d block, and aug-cc-pwCVnZ less its highest diffuse shell for the heavier p block, with core potentials from Cu on. The d block's outer cores and the heavier p block's d shells are correlated, and other cores are frozen. On 14 small reactions of ours, the local approximation was 0.014 eV (0.6% of their mean size) from canonical CCSD(T) on average, and at most 0.04 eV (3%), and bound every complex a little too weakly. The local approximation can err more for a metal's oxo ions than for other species. On seven such reactions it was within 0.04 eV of canonical CCSD(T) for four, and off by 1.0, 2.2 and 2.3 powers of ten for the rest, the last being for HMnO₄'s pKa with no outer waters, which it puts at −2.0 against the canonical −4.3 (about 50% off). ", "water": "With outer waters, a water molecule's chemical potential is the step from (H₂O)₁₂ to (H₂O)₁₃, by the means of about 16 searches of each. Without them, it's that of one molecule in the continuum, at 55.34 mol/L.", "properties": "Charges, spins and Wiberg's bond orders are of ωB97M-V's orbitals in SMD, in intrinsic atomic orbitals that are built on the free atoms' Hartree–Fock orbitals. The frontier levels are that calculation's too, where the lowest empty one is often a diffuse state, and the dipole is about the centre of mass.", "tests": "Of 464 species that were searched again with twice the starts, 13 came out over 14 kJ/mol lower with outer waters, which is 2.5 powers of ten in a constant, and 13 as much higher. The largest fall was 25 kJ/mol. Of 925 searches of outer waters on ions that had several, 1 ended over 25 kJ/mol above their middle one, or the lower of two. Such a stray is left out, but wouldn't be noticed in a complex with a ligand, which nearly always has only one. In 189 reactions with no outer waters, ωB97M-V/def2-QZVPPD was 2.9 kJ/mol from the main method on average (4.2% of their free energies' mean size). In 189 reactions with no outer waters, ωB97M-V by Psi4 was 0.9 kJ/mol from the main method on average (1.3% of their free energies' mean size).", "runs": "The runs below include those on rival forms, whose warnings needn't apply to the forms that are used."}, "results": [{"model": "with 12 outer waters", "equation": "[ReO₃(OH)(H₂O)] + C₂H₅NO₂ ⇌ [ReO₃(C₂H₄NO₂)(H₂O)] + H₂O", "known_error": "We found too few measured constants of this sort to check it. As a rough guide, this is the check of our binding constants. Against 553 binding constants that were measured, or follow from measured constants, ωB97M-V's values with 12 outer waters were 2.5 powers of ten off on average (50% of their mean size), with a mean error of +1.8.", "scatter": "Independent searches of one solute's outer waters scatter by about 6 kJ/mol, which here is a standard deviation of about 1.4 in the value.", "log₁₀ K of exchange": {"ωB97M-V": 2.9, "PBE0-D3(BJ)": 1.6, "r²SCAN-D4": 1.2, "CCSD(T)": 4.4}, "agreement": "The 4 methods agree in sign, and span 3.2, or 110% of ωB97M-V's value. They share the structures and the model of the water, whose errors aren't in that spread."}, {"model": "with no outer waters", "equation": "[ReO₃(OH)(H₂O)] + C₂H₅NO₂ ⇌ [ReO₃(C₂H₄NO₂)(H₂O)] + H₂O", "known_error": "We found too few measured constants of this sort to check it. As a rough guide, this is the check of our binding constants. Against 553 binding constants that were measured, or follow from measured constants, ωB97M-V's values with no outer waters were 9.3 powers of ten off on average (185% of their mean size), with a mean error of +9.3.", "log₁₀ K of exchange": {"ωB97M-V": 3.6, "PBE0-D3(BJ)": 3.8, "r²SCAN-D4": 3.6, "LC-ωPBE-D3(BJ)": 4.4, "CCSD(T)": 5.1}, "agreement": "The 5 methods agree in sign, and span 1.5, or 42% of ωB97M-V's value. They share the structures and the model of the water, whose errors aren't in that spread.", "in_another_continuum": {"ωB97M-V in C-PCM": 7.2}}], "free_energy's_parts_kJ_per_mol": {"ωB97M-V energy in a vacuum": -157.6, "ωB97M-V SMD solvation": 117.7, "B3LYP-D4 nuclear motion, with spin and symmetry": 19.2, "total with no outer waters": -20.7, "ωB97M-V change to the model with outer waters": 4.2, "total with 12 outer waters": -16.5}, "species": [{"species": "[ReO₃(OH)(H₂O)]", "spin": "singlet", "coordination_number": 5, "shape": "distorted trigonal bipyramidal", "opposite_each_other": ["H₂O and O"], "bonds_to_the_centre": [{"donor": "O", "B3LYP-D4_lengths_Å": [1.709, 1.717, 1.718], "ωB97M-V_bond_orders": [1.6, 1.51, 1.51]}, {"donor": "OH", "B3LYP-D4_lengths_Å": [1.892], "ωB97M-V_bond_orders": [0.75]}, {"donor": "H₂O", "B3LYP-D4_lengths_Å": [2.414], "ωB97M-V_bond_orders": [0.16]}], "ωB97M-V_charges_e": {"Re": 2.25, "O, on average": -0.67, "OH": -0.37, "H₂O": 0.12}, "most_positive_proton": {"on": "O", "ωB97M-V_charge_e": 0.437, "B3LYP-D4_bond_length_Å": 0.975}, "ωB97M-V_levels_eV": {"highest filled": -11.343, "lowest empty": -0.526}, "ωB97M-V_dipole_D": 5.49, "ωB97M-V_SMD_solvation_energy_kJ_per_mol": -92.4, "CCSD_T1_diagnostic": 0.0234, "B3LYP-D4_zero_point_energy_kJ_per_mol": 125.7, "symmetry_number": 1, "searched": {"relaxations by the learned potential": 264, "constitutions ranked by DFT": 8, "forms that DFT began to relax": 6}, "other_forms": [{"form": "[ReO₃(OH)]", "spin": "singlet", "shape": "tetrahedral", "donors": {"O": 3, "OH": 1}, "free_energy_above_it_with_no_outer_waters_kJ_per_mol": {"ωB97M-V": -11.8, "PBE0-D3(BJ)": -14.0, "r²SCAN-D4": -6.9, "LC-ωPBE-D3(BJ)": -14.7}}], "its_clusters_with_outer_waters": [{"hydrogen_bonds_given_to_the_outer_waters": 3, "hydrogen_bonds_taken_from_them": 2, "ωB97M-V_charge_on_them_e": 0.22, "B3LYP-D4_bonds_to_the_centre_Å": {"O": [1.72, 1.72, 1.723], "OH": [1.855], "H₂O": [2.38]}, "ωB97M-V_chemical_potential_less_that_with_no_outer_waters_kJ_per_mol": 5.4}, {"hydrogen_bonds_given_to_the_outer_waters": 3, "hydrogen_bonds_taken_from_them": 4, "ωB97M-V_charge_on_them_e": 0.15, "B3LYP-D4_bonds_to_the_centre_Å": {"O": [1.713, 1.728, 1.729], "OH": [1.846], "H₂O": [2.384]}, "ωB97M-V_chemical_potential_less_that_with_no_outer_waters_kJ_per_mol": 5.3}]}, {"species": "C₂H₅NO₂", "spin": "singlet", "the_ligands'_movable_protons_are_on": {"amine N": 1}, "most_positive_proton": {"on": "N", "ωB97M-V_charge_e": 0.39, "B3LYP-D4_bond_length_Å": 1.029}, "ωB97M-V_most_negative_donor's_charge_e": -0.76, "ωB97M-V_levels_eV": {"highest filled": -9.966, "lowest empty": 1.012}, "ωB97M-V_dipole_D": 15.44, "ωB97M-V_SMD_solvation_energy_kJ_per_mol": -195.6, "CCSD_T1_diagnostic": 0.016, "B3LYP-D4_zero_point_energy_kJ_per_mol": 213.5, "symmetry_number": 1, "searched": {"relaxations by the learned potential": 264, "constitutions ranked by DFT": 4, "forms that DFT began to relax": 11}, "its_clusters_with_outer_waters": [{"hydrogen_bonds_given_to_the_outer_waters": 3, "hydrogen_bonds_taken_from_them": 3, "ωB97M-V_charge_on_them_e": -0.06, "ωB97M-V_chemical_potential_less_that_with_no_outer_waters_kJ_per_mol": -8.4}, {"hydrogen_bonds_given_to_the_outer_waters": 2, "hydrogen_bonds_taken_from_them": 3, "ωB97M-V_charge_on_them_e": -0.11, "ωB97M-V_chemical_potential_less_that_with_no_outer_waters_kJ_per_mol": -5.4}, {"hydrogen_bonds_given_to_the_outer_waters": 3, "hydrogen_bonds_taken_from_them": 5, "ωB97M-V_charge_on_them_e": -0.12, "ωB97M-V_chemical_potential_less_that_with_no_outer_waters_kJ_per_mol": -6.4}]}, {"species": "[ReO₃(C₂H₄NO₂)(H₂O)]", "spin": "singlet", "coordination_number": 6, "shape": "distorted octahedral", "opposite_each_other": ["H₂O and O", "O and amine N of C₂H₄NO₂", "O and carboxyl O of C₂H₄NO₂"], "bonds_to_the_centre": [{"donor": "carboxyl O of C₂H₄NO₂", "B3LYP-D4_lengths_Å": [2.069], "ωB97M-V_bond_orders": [0.42]}, {"donor": "amine N of C₂H₄NO₂", "B3LYP-D4_lengths_Å": [2.271], "ωB97M-V_bond_orders": [0.33]}, {"donor": "O", "B3LYP-D4_lengths_Å": [1.712, 1.722, 1.725], "ωB97M-V_bond_orders": [1.59, 1.52, 1.51]}, {"donor": "H₂O", "B3LYP-D4_lengths_Å": [2.329], "ωB97M-V_bond_orders": [0.19]}], "ωB97M-V_charges_e": {"Re": 2.17, "C₂H₄NO₂": -0.36, "O, on average": -0.65, "H₂O": 0.15}, "most_positive_proton": {"on": "O", "ωB97M-V_charge_e": 0.442, "B3LYP-D4_bond_length_Å": 0.972}, "ωB97M-V_levels_eV": {"highest filled": -10.561, "lowest empty": -0.504}, "ωB97M-V_dipole_D": 10.55, "ωB97M-V_SMD_solvation_energy_kJ_per_mol": -139.5, "CCSD_T1_diagnostic": 0.0217, "B3LYP-D4_zero_point_energy_kJ_per_mol": 278.0, "symmetry_number": 0.5, "searched": {"relaxations by the learned potential": 176, "constitutions ranked by DFT": 20, "forms that DFT began to relax": 9}, "other_forms": [{"form": "[ReO₃(C₂H₄NO₂)]", "spin": "singlet", "shape": "trigonal bipyramidal", "donors": {"amine N of C₂H₄NO₂": 1, "carboxyl O of C₂H₄NO₂": 1, "O": 3}, "free_energy_above_it_with_no_outer_waters_kJ_per_mol": {"ωB97M-V": 12.7, "PBE0-D3(BJ)": 8.8, "r²SCAN-D4": 15.7, "LC-ωPBE-D3(BJ)": 11.4}}], "B3LYP-D4_harmonic_wavenumbers_cm⁻¹": "72 88 121 150 175 188 217 227 286 301 306 348 362 364 461 496 530 595 657 669 730 911 920 931 955 993 1078 1128 1167 1306 1317 1363 1417 1573 1578 1715 3085 3152 3475 3541 3731 3808", "B3LYP-D4_atoms_Å": "Re 0.000 0.000 0.000; N 1.364 1.789 0.307; C 1.772 2.426 -0.954; C 0.778 2.077 -2.047; O 0.769 2.645 -3.130; O -0.043 1.101 -1.751; H 0.859 2.452 0.901; H 2.179 1.476 0.843; H 2.750 2.032 -1.267; H 1.852 3.517 -0.858; O 1.330 -0.970 -0.469; O -1.408 -0.853 -0.515; O -0.007 -0.095 1.719; O -1.431 1.789 0.421; H -2.018 2.005 -0.324; H -2.013 1.634 1.184", "its_clusters_with_outer_waters": [{"hydrogen_bonds_given_to_the_outer_waters": 4, "hydrogen_bonds_taken_from_them": 5, "ωB97M-V_charge_on_them_e": 0.06, "B3LYP-D4_bonds_to_the_centre_Å": {"carboxyl O of C₂H₄NO₂": [2.098], "amine N of C₂H₄NO₂": [2.255], "O": [1.719, 1.724, 1.731], "H₂O": [2.202]}, "ωB97M-V_chemical_potential_less_that_with_no_outer_waters_kJ_per_mol": -6.2}], "the_first_cluster's_B3LYP-D4_atoms_Å": "Re 0.000 0.000 0.000; N 1.313 1.315 1.278; C 1.434 2.700 0.802; C 0.892 2.822 -0.605; O 0.995 3.871 -1.255; O 0.293 1.780 -1.072; H 0.919 1.306 2.227; H 2.254 0.878 1.327; H 2.478 3.041 0.816; H 0.851 3.380 1.440; O 1.392 -0.684 -0.742; O -1.308 -0.366 -1.073; O -0.222 -0.986 1.396; O -1.436 1.344 0.989; H -1.842 2.115 0.485; H -1.221 1.636 1.921; O -2.502 1.290 -3.086; H -2.055 2.161 -3.017; H -2.026 0.717 -2.454; O -2.858 5.513 1.312; H -2.832 4.698 0.751; H -3.415 5.279 2.070; O 1.454 6.236 0.092; H 1.363 5.386 -0.398; H 2.367 6.240 0.418; O 0.216 4.366 4.143; H 0.058 5.032 3.417; H 1.174 4.365 4.284; O -1.384 3.858 -2.673; H -0.456 3.952 -2.357; H -1.589 4.669 -3.163; O -4.679 1.913 -1.509; H -4.965 1.117 -1.036; H -3.978 1.603 -2.136; O -0.329 6.167 2.222; H -1.215 5.931 1.856; H 0.290 6.175 1.455; O 4.018 0.317 1.377; H 3.856 -0.647 1.231; H 4.394 0.378 2.268; O -2.648 3.300 -0.276; H -3.470 2.851 -0.594; H -2.191 3.569 -1.109; O -0.595 1.912 3.420; H -1.055 1.511 4.172; H -0.326 2.828 3.706; O 1.536 -2.478 3.014; H 0.858 -1.919 2.581; H 1.865 -1.940 3.751; O 3.249 -2.271 0.828; H 2.692 -2.426 1.626; H 2.620 -1.923 0.168"}], "run_times": ["a search by a learned potential (OrbMol-v2, with a cheap continuum), with single points by B3LYP-D4 in C-PCM water in PySCF, 4 runs (3 to 12 atoms): 18 to 115 s each on 8 vCPUs (AMD EPYC, Intel Xeon).", "relaxation of the likeliest forms by B3LYP-D4 in C-PCM water, in PySCF, 4 runs (3 to 10 atoms): 17 to 202 s each on 4 vCPUs (AMD EPYC).", "a search by a learned potential (OrbMol-v2, with a cheap continuum), with single points and forces by B3LYP-D4 in C-PCM water in PySCF, 2 runs (12 to 19 atoms): 92 to 504 s each on 8 vCPUs (AMD EPYC, Intel Xeon).", "vibrations by B3LYP-D4 in C-PCM water, in PySCF, 4 runs (3 to 10 atoms): 5 to 164 s each on 4 vCPUs (AMD EPYC, Intel Xeon).", "def2-TZVPD single points in PySCF, in four functionals in SMD water, and in ωB97M-V also in C-PCM and a vacuum, 8 runs (3 to 16 atoms): 11 to 530 s each on 4 vCPUs (AMD EPYC, Intel Xeon).", "a search of outer waters by a learned potential (OrbMol-v2, with a cheap continuum), 8 runs (42 to 52 atoms): 361 to 1,175 s each on 32 vCPUs (AMD EPYC, Intel Xeon).", "relaxation with outer waters by B3LYP-D4 in C-PCM water, in PySCF, 13 runs (42 to 52 atoms): 357 to 1,214 s each on 16 vCPUs (AMD EPYC, Intel Xeon).", "a search of outer waters by a learned potential (OrbMol-v2, with a cheap continuum), with a closed-shell stand-in for the centre, 5 runs (42 to 52 atoms): 410 to 1,656 s each on 32 vCPUs (AMD EPYC, Intel Xeon).", "def2-TZVPD single points in PySCF, in three functionals in SMD water, 5 runs (45 to 46 atoms): 569 to 791 s each on 16 vCPUs (AMD EPYC, Intel Xeon).", "vibrations with outer waters by B3LYP-D4 in C-PCM water, in PySCF, 7 runs (45 to 52 atoms): 1,447 to 2,732 s each on 32 vCPUs (AMD EPYC, Intel Xeon).", "relaxation of the likeliest forms by B3LYP-D4 in C-PCM water, in PySCF (16 atoms): 389 s on 8 vCPUs (Intel Xeon).", "vibrations by B3LYP-D4 in C-PCM water, in PySCF, 2 runs (13 to 16 atoms): 138 to 252 s each on 16 vCPUs (AMD EPYC).", "def2-TZVPD single points in PySCF, in three functionals in SMD water (52 atoms): 815 s on 32 vCPUs (AMD EPYC)."]}